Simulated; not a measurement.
{"formula": "UVF6", "space_group": "Fm-3m", "property": "refractive index and optical absorption", "method": {"name": "r²SCAN+U by independent particles, moved to HSE06's gap, without excitons, local fields, phonons or spin–orbit coupling", "program": "dft", "known_error": "We have no test on magnets, and in our tests on 54 other crystals with direct gaps over 1.2 eV, it missed the refractive index measured below the gap by 3% on average."}, "notes": ["Spin–orbit coupling, which is left out, splits a partly filled f shell, and may change the gap and this spectrum markedly.", "HSE06 can hold up moments and open a false gap in a compound that is really a metal, as many with one d electron or a mixed valence are.", "The onsets share the error of HSE06's gap. We have no test on such magnets, and in our tests on four magnetic dioxides of actinides HSE06 missed the measured gap by 0.3 eV on average.", "The remaining notes are on the crystal's structure and ground state.", "The ground state's moments on uranium are the spins alone, without the orbital moments that spin–orbit coupling brings. The real moments on uranium, and their order, may be quite different, or they may vanish.", "An order of f orbitals can distort a crystal far more here than it really does.", "In our tests on five chlorides and bromides, the gap in r²SCAN with a U was up to 1.5 eV too narrow. We have tested no fluoride, whose gap may be several eV too narrow.", "r²SCAN+U can choose the wrong magnetic order, or give one to a crystal that really has none."], "caution": "Some of these results are doubtful; see the notes after them.", "structure": {"cell": {"a": 8.515}, "sites": [["U", "4a", 0, 0, 0], ["V", "4b", 0.5, 0.5, 0.5], ["F", "24e", 0.2577, 0, 0]], "relaxed_in": "r²SCAN+U (U = 1 eV on uranium and 1 eV on V)", "starting_structure": "a calculated one from the Alexandria database"}, "values": {"refractive_index_at_long_wavelengths": 1.59, "electronic_permittivity": 2.54, "refractive_index_at_589_nm": 2.54, "abbe_number": null, "onset_of_direct_absorption_at_1_per_μm_eV": 2.09, "onset_above_band_gap_eV": 0.02, "onset_of_direct_absorption_at_10_per_μm_eV": 2.13, "direct_absorption_at_589_nm_per_μm": 3.9, "efficiency_of_an_ideal_solar_cell_0.5_μm_thick_by_direct_absorption_percent": 16.0}, "ground_state": {"method": "r²SCAN+U", "program": "dft", "energy_above_hull_meV_per_atom": 53, "magnetic_order": "ferromagnetic"}, "notes_on_the_results": {"notes": ["Every transition is moved up by 1.21 eV, which makes the least direct gap 2.09 eV, as in HSE06. That is also its band gap, to within 0.02 eV.", "The transition across r²SCAN+U's least direct gap, at L, is forbidden or nearly so: its Kane energy 2|p|²/m is under 0.01 eV. No transition at that point up to 3.0 eV higher has a mean Kane energy of 1 eV. But absorption is strong just above that gap, so the transition across the least direct gap doesn't describe the edge.", "The polarisations' onsets lie close together: their spread, from where one reaches 1 per μm to where all do, is 0.01 eV.", "Up to 9 eV, the mean ε₂, smoothed by 0.1 eV, has 5 peaks, of which the lowest in energy and the most prominent are 3.1 at 2.2 eV, 1.8 at 2.6 eV, 1.1 at 5.6 eV and 0.98 at 6.9 eV.", "Light of 589 nm lies above the direct gap, so the index there is the real part of a complex one, which we haven't tested and which can change fast with the wavelength. The mean index rises by 0.0291 from 656 to 486 nm, for an Abbe number of 54.3, which doesn't count, since the crystal absorbs at or near those wavelengths.", "Sunlight (AM1.5G) offers 13.0 mA/cm² above the band gap of 2.08 eV, of which a film 500 nm thick on a mirror, with no reflection at its front, absorbs 9.8. With only the radiative loss of a perfect absorber with that gap, a film's efficiency would be 16.0%. That is as uncertain as the absorption near the edge.", "The shift exceeds the gap that it corrects, so the strength of the absorption near the edge is uncertain. Where that absorption is strong, the index is uncertain too, even at long wavelengths. In a magnet one shift for all transitions is crude, and those within an ion's own shell, which colour many such crystals, are missing. Its magnetic order, with its orbitals, has less symmetry than the given structure, and so adds to any difference between polarisations. Domains, or warmth, would average that part out. With uranium, spin–orbit coupling could lower the edge by anything from almost nothing to about 1.2 eV, and no value from this spectrum is corrected for that. If p, d or f levels of uranium form a band edge, spin–orbit coupling mixes them, which can brighten a weak or forbidden transition, though not one that parity forbids. r²SCAN+U misplaces the f levels of uranium, so the transitions from or to them are unreliable.", "The order of its spins splits polarisations that the given structure makes alike, so the spread of the onsets is unsure, and the birefringence may owe something to that order.", "The remaining notes are on the crystal's structure and ground state.", "An order of the f orbitals strains the crystal by up to 1.7% and shifts atoms by up to 0.02 Å, which is averaged out in the structure that is given."]}, "run_times": {"this_property": ["HSE06 single point with band energies, 2 runs (8 atoms, 4×4×4 k-mesh, bands at 1 k-point, spin-polarised): 61 s to 2.2 min each on 16 vCPUs (Intel Xeon).", "PBEsol+U single point, 2 runs (8 atoms, 16 k-points, spin-polarised): 5 s each on 4 vCPUs (Intel Xeon).", "PBEsol+U search for the lowest filling of the orbitals (8 atoms, 16 k-points, spin-polarised, light settings): 16 s on 4 vCPUs (Intel Xeon).", "r²SCAN+U single point with independent-particle optics, 2 runs (8 atoms, 320 k-points, spin-polarised): 56 s (1 k-point for the optics, 29 empty bands) and 6.7 min (48 empty bands, k·p interpolation between the k-points) on 4 vCPUs (Intel Xeon).", "Together these used 84 vCPU-minutes."]}}